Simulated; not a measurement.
{"material": "ScNiGa₂ on In₂AsP(001)", "family": "metallic compounds on III–V and II–VI semiconductors", "design": {"semiconductor": "In2AsP", "face": "(001)", "contact": "ScNiGa2"}, "name": "ScNiGa₂ on In₂AsP(001)", "semiconductor": "In2AsP", "semiconductor_face": "(001)", "contact": "ScNiGa2", "contact_structure": "relaxed from COD 1522446", "contact_space_group": "Cmcm", "spin": "none, so any magnetic order is left out", "terminating_element": null, "segregated_element": null, "method": "Periodic cells of alternating semiconductor and contact, each with two interfaces and its own orientation of the contact, which takes the strain. The learned potential PET-MAD chose each cell's endings and arrangement. Our DFT code then relaxed all but the semiconductor's middle in r²SCAN (PAW, 480 eV). A barrier joins r²SCAN's Fermi level to the bulk's HSE06 band edges through the electrostatic potential in that middle, with spin–orbit coupling in the valence edge. It and the interface energy are means of the cell's two interfaces. The interface energy is against the bulk semiconductor and the strained contact, whose strain energy is the learned potential's, at the chemical potentials given, which are in the middle of any range that is left free, and against the pure element for any added atoms. That with no reservoir has each cell at the potentials that favour it least, of those that the two crystals allow with the difference between the two mixed elements held as given. A relaxation has settled once its forces are under 0.12 eV/Å and the next step promises under 0.03 eV, or once they are under 0.35 eV/Å and two steps have gained under 0.03 eV.", "check_against_measurements": {"summary": "This method failed its comparison with measurements on such contacts. Against 47 published barriers of cleanly laid contacts on III–V crystals, nearly all pure metals and two on an antimony-covered face, it was 0.30 eV off (root mean square), and 0.19 eV too low on average. The difference between two contacts on one crystal was 0.22 eV off, which is worse than the 0.17 eV of predicting none, though the difference between two semiconductors under one metal did beat that. These compounds, the ordered alloys and interface energies are unchecked. So these values are this method's, and aren't known to be a real contact's.", "properties": {}}, "notes": ["arsenic's chemical potential is against its layers as r²SCAN relaxed them, which lie much further apart than in grey arsenic", "every interface is clean and at 0 K; the search lets the outer 3 to 4 Å of each crystal mix, which for a reactive metal can take up most or all of the contact, as that may be only 11 Å thick", "the search is short and can miss the lowest arrangement, and the barriers have no image lowering or band bending", "the k-mesh is shifted to leave out the zone's centre, so states at a band's very edge aren't sampled; a negative barrier means that the Fermi level lies in the band, and its size is rough", "VASP supplied the band edges' small steps from the k-mesh to the true extrema, and the spin–orbit shift", "the two mixed elements' chemical potentials differ as the energies of formation of InAs and InP do, or as nearly as the contact allows", "In₂AsP is an ordered crystal, which stands for the alloy with equal parts"], "caution": "Some of these results are doubtful; see the notes after them.", "electron_barrier_eV": 0.02, "hole_barrier_eV": 0.73, "hse06_band_gap_eV": 0.75, "interface_energy_J_per_m2": 0.02, "interface_energy_with_no_reservoir_J_per_m2": 1.51, "values_are": "means over the cells", "cells_without_a_result": 0, "barrier_standard_error_eV": 0.15, "barrier_standard_error_is": "from these cells' scatter", "chemical_potentials_against_the_elements_eV": {"In": -0.37, "As": -0.39, "P": -0.37, "Sc": -0.93, "Ni": -0.93, "Ga": -0.46}, "cells": [{"contact_face": "(010)", "contact_strains_percent": [5.8, -0.6], "area_angstrom2": 108.3, "formula": "As31Ga48In54Ni24P31Sc33", "electron_barrier_eV": -0.14, "hole_barrier_eV": 0.89, "interface_energy_J_per_m2": 0.07, "rough_electron_barriers_at_the_semiconductors_upper_and_lower_faces_from_the_field_in_its_middle_eV": [0.0, -0.27], "k_mesh": [4, 2, 1], "largest_force_eV_per_angstrom": 0.093, "relaxation_settled": true, "thickest_mixed_layer_angstrom": 1.7, "contact_atoms": 105, "contact_atoms_over_3.6_angstrom_from_the_semiconductors": 76, "structure_from_the_learned_potential": {"lattice_angstrom": [[8.495, 0.0, 0.0], [0.0, 12.744, 0.0], [1.898, -3.932, 44.276]], "species": ["Ni", "Ni", "Ni", "Ni", "Ga", "Ga", "Ga", "Ga", "Ga", "Ga", "Ga", "Ga", "Sc", "Sc", "Sc", "Sc", "Sc", "Sc", "Sc", "Sc", "P", "P", "P", "P", "P", "P", "In", "In", "Sc", "In", "In", "In", "In", "As", "As", "As", "As", "As", "As", "In", "In", "In", "In", "In", "In", "P", "P", "P", "P", "P", "P", "In", "In", "In", "In", "In", "In", "As", "As", "As", "As", "As", "As", "In", "In", "In", "In", "In", "In", "P", "P", "P", "P", "P", "P", "In", "In", "In", "In", "In", "In", "As", "As", "As", "As", "As", "As", "In", "In", "In", "In", "In", "In", "P", "P", "P", "P", "P", "P", "In", "In", "In", "In", "In", "In", "As", "As", "As", "As", "As", "As", "In", "In", "In", "In", "In", "In", "P", "P", "P", "P", "P", "P", "In", "In", "In", "In", "In", "In", "As", "As", "As", "As", "Sc", "Sc", "As", "As", "As", "P", "Sc", "Sc", "Sc", "Sc", "Sc", "Sc", "Ga", "Ga", "Ga", "Ga", "Ga", "Ga", "Ga", "Ga", "Ni", "Ni", "Ni", "Ni", "Ni", "Ni", "Ni", "Ni", "Ga", "Ga", "Ga", "Ga", "Ga", "Ga", "Ga", "Ga", "Sc", "Sc", "Sc", "Sc", "Sc", "Sc", "Sc", "Sc", "Ga", "Ga", "Ga", "Ga", "Ga", "Ga", "Ga", "Ga", "Ni", "Ni", "Ni", "Ni", "Ni", "Ni", "Ni", "Ni", "Ga", "Ga", "Ga", "Ga", "Ga", "Ga", "Ga", "Ga", "Sc", "Sc", "Sc", "Sc", "Sc", "Sc", "Sc", "Sc", "Ga", "Ga", "Ga", "Ga", "Ga", "Ga", "Ga", "Ga", "Ni", "Ni", "Ni", "Ni"], "cartesian_positions_angstrom": [[6.674, 2.853, -16.717], [2.428, 2.863, -16.684], [2.257, 9.172, -16.619], [6.525, 9.201, -16.615], [4.542, 4.136, -16.306], [4.518, 1.577, -16.264], [0.164, 7.939, -16.168], [4.377, 10.424, -16.131], [0.215, 1.535, -16.11], [0.186, 10.504, -16.077], [0.291, 4.122, -16.126], [4.428, 7.878, -16.033], [6.618, 6.02, -15.554], [2.352, 6.005, -15.508], [6.436, 12.287, -15.408], [2.45, 12.442, -15.31], [6.634, 2.873, -14.097], [2.055, 9.147, -14.032], [2.86, 2.929, -14.1], [6.425, 9.132, -14.006], [4.782, 4.768, -13.965], [4.74, 1.134, -13.896], [8.489, 7.25, -13.782], [0.58, 1.642, -13.717], [4.214, 10.582, -13.659], [8.449, 10.741, -13.513], [0.541, 4.652, -13.32], [4.044, 7.232, -13.078], [6.616, 6.1, -12.264], [8.507, -0.019, -11.913], [4.215, 12.404, -11.855], [0.073, 8.837, -11.51], [4.15, 4.758, -11.3], [6.12, 8.472, -10.716], [1.723, 4.272, -10.676], [2.485, 8.586, -10.659], [6.611, 4.171, -10.506], [6.373, 12.695, -10.418], [2.113, 12.74, -10.376], [6.372, 10.516, -8.922], [6.366, 2.108, -8.889], [6.383, 6.388, -8.924], [2.131, 10.55, -8.921], [2.118, 2.239, -8.968], [2.095, 6.446, -9.046], [8.495, 10.62, -7.501], [8.495, 2.124, -7.501], [8.495, 6.372, -7.501], [4.247, 10.62, -7.501], [4.247, 2.124, -7.501], [4.247, 6.372, -7.501], [0.0, 0.0, -6.048], [0.0, 4.248, -6.048], [0.0, 8.496, -6.048], [4.247, 0.0, -6.048], [4.247, 4.248, -6.048], [4.247, 8.496, -6.048], [6.371, 12.744, -4.501], [6.371, 4.248, -4.501], [6.371, 8.496, -4.501], [2.124, 12.744, -4.501], [2.124, 4.248, -4.501], [2.124, 8.496, -4.501], [6.371, 10.62, -2.952], [6.371, 2.124, -2.952], [6.371, 6.372, -2.952], [2.124, 10.62, -2.952], [2.124, 2.124, -2.952], [2.124, 6.372, -2.952], [8.495, 10.62, -1.5], [8.495, 2.124, -1.5], [8.495, 6.372, -1.5], [4.247, 10.62, -1.5], [4.247, 2.124, -1.5], [4.247, 6.372, -1.5], [0.0, 0.0, -0.047], [0.0, 4.248, -0.047], [0.0, 8.496, -0.047], [4.247, 0.0, -0.047], [4.247, 4.248, -0.047], [4.247, 8.496, -0.047], [6.371, 12.744, 1.5], [6.371, 4.248, 1.5], [6.371, 8.496, 1.5], [2.124, 12.744, 1.5], [2.124, 4.248, 1.5], [2.124, 8.496, 1.5], [6.371, 10.62, 3.048], [6.371, 2.124, 3.048], [6.371, 6.372, 3.048], [2.124, 10.62, 3.048], [2.124, 2.124, 3.048], [2.124, 6.372, 3.048], [8.495, 10.62, 4.501], [8.495, 2.124, 4.501], [8.495, 6.372, 4.501], [4.247, 10.62, 4.501], [4.247, 2.124, 4.501], [4.247, 6.372, 4.501], [0.0, 0.0, 5.954], [0.0, 4.248, 5.954], [0.0, 8.496, 5.954], [4.247, 0.0, 5.954], [4.247, 4.248, 5.954], [4.247, 8.496, 5.954], [6.371, 12.744, 7.501], [6.371, 4.248, 7.501], [6.371, 8.496, 7.501], [2.124, 12.744, 7.501], [2.124, 4.248, 7.501], [2.124, 8.496, 7.501], [6.355, 10.628, 9.039], [6.366, 2.123, 9.008], [6.377, 6.367, 9.05], [2.119, 10.602, 9.064], [2.12, 2.123, 9.012], [2.122, 6.391, 9.069], [-0.006, 2.119, 10.419], [4.245, 2.105, 10.422], [8.471, 10.544, 10.538], [4.251, 10.516, 10.555], [4.258, 6.442, 10.556], [8.49, 6.458, 10.574], [4.254, 4.259, 11.852], [4.244, 12.693, 11.86], [8.475, 12.711, 11.858], [8.483, 4.268, 11.858], [7.886, 8.513, 12.099], [4.812, 8.476, 12.136], [2.118, 3.888, 13.492], [6.372, 3.881, 13.504], [2.116, 0.306, 13.503], [6.36, 0.312, 13.515], [4.239, 2.098, 14.219], [8.499, 2.105, 14.223], [0.006, 10.296, 14.448], [4.23, 10.289, 14.447], [4.233, 6.59, 14.461], [8.493, 6.623, 14.578], [2.076, 8.42, 14.812], [6.405, 8.421, 14.826], [6.361, 11.691, 15.785], [2.128, 11.7, 15.787], [6.41, 5.215, 15.789], [2.076, 5.207, 15.79], [4.246, 3.405, 16.733], [8.492, 0.764, 16.73], [4.245, 0.77, 16.733], [8.493, 3.388, 16.744], [4.247, 9.72, 16.835], [4.245, 7.172, 16.844], [8.492, 9.73, 16.844], [8.491, 7.181, 16.863], [6.365, 2.082, 17.151], [2.123, 2.081, 17.155], [2.124, 8.456, 17.381], [6.369, 8.455, 17.403], [8.493, 5.236, 18.254], [8.493, 11.664, 18.237], [4.244, 5.241, 18.246], [4.244, 11.658, 18.234], [6.369, 6.488, 18.782], [6.367, 0.211, 18.689], [2.119, 6.493, 18.78], [2.123, 0.208, 18.695], [6.369, 3.95, 18.696], [6.368, 10.417, 18.784], [2.122, 3.952, 18.698], [2.121, 10.412, 18.785], [8.495, 2.079, 19.394], [8.496, 8.455, 19.408], [4.244, 2.083, 19.393], [4.242, 8.453, 19.402], [4.242, 5.254, 20.843], [4.243, 11.65, 20.837], [8.493, 5.254, 20.85], [8.489, 11.651, 20.836], [6.364, 0.815, 21.318], [6.364, 7.17, 21.368], [2.118, 0.809, 21.332], [2.118, 7.176, 21.371], [6.364, 3.36, 21.324], [6.363, 9.727, 21.364], [2.118, 3.355, 21.329], [2.116, 9.733, 21.376], [4.24, 2.086, 21.979], [4.241, 8.45, 22.006], [8.488, 2.087, 21.978], [8.487, 8.449, 22.003], [6.364, 5.258, 22.874], [6.363, 11.649, 22.841], [2.12, 5.26, 22.865], [2.117, 11.648, 22.874], [4.24, 6.544, 23.518], [4.237, 0.174, 23.492], [8.492, 6.544, 23.514], [8.492, 0.174, 23.489], [4.239, 3.994, 23.502], [4.238, 10.356, 23.515], [8.492, 3.994, 23.503], [8.493, 10.356, 23.507], [6.366, 2.092, 23.992], [6.363, 8.44, 24.042], [2.12, 2.093, 24.011], [2.123, 8.444, 24.065], [2.109, 5.277, 25.48], [2.139, 11.635, 25.507], [6.346, 5.258, 25.506], [6.372, 11.632, 25.412], [4.242, 0.823, 26.036], [4.226, 7.168, 26.126], [8.496, 0.828, 26.019], [8.487, 7.159, 26.092], [4.234, 3.373, 26.057], [4.239, 9.717, 26.118], [8.484, 3.388, 26.052], [8.49, 9.711, 26.086], [2.12, 2.097, 26.67], [2.112, 8.444, 26.762], [6.361, 2.146, 26.629], [6.366, 8.41, 26.725]]}, "structure_relaxed_in_r2scan": {"lattice_angstrom": [[8.495, 0.0, 0.0], [0.0, 12.744, 0.0], [1.902, -3.914, 44.315]], "species": ["Ni", "Ni", "Ni", "Ni", "Ga", "Ga", "Ga", "Ga", "Ga", "Ga", "Ga", "Ga", "Sc", "Sc", "Sc", "Sc", "Sc", "Sc", "Sc", "Sc", "P", "P", "P", "P", "P", "P", "In", "In", "Sc", "In", "In", "In", "In", "As", "As", "As", "As", "As", "As", "In", "In", "In", "In", "In", "In", "P", "P", "P", "P", "P", "P", "In", "In", "In", "In", "In", "In", "As", "As", "As", "As", "As", "As", "In", "In", "In", "In", "In", "In", "P", "P", "P", "P", "P", "P", "In", "In", "In", "In", "In", "In", "As", "As", "As", "As", "As", "As", "In", "In", "In", "In", "In", "In", "P", "P", "P", "P", "P", "P", "In", "In", "In", "In", "In", "In", "As", "As", "As", "As", "As", "As", "In", "In", "In", "In", "In", "In", "P", "P", "P", "P", "P", "P", "In", "In", "In", "In", "In", "In", "As", "As", "As", "As", "Sc", "Sc", "As", "As", "As", "P", "Sc", "Sc", "Sc", "Sc", "Sc", "Sc", "Ga", "Ga", "Ga", "Ga", "Ga", "Ga", "Ga", "Ga", "Ni", "Ni", "Ni", "Ni", "Ni", "Ni", "Ni", "Ni", "Ga", "Ga", "Ga", "Ga", "Ga", "Ga", "Ga", "Ga", "Sc", "Sc", "Sc", "Sc", "Sc", "Sc", "Sc", "Sc", "Ga", "Ga", "Ga", "Ga", "Ga", "Ga", "Ga", "Ga", "Ni", "Ni", "Ni", "Ni", "Ni", "Ni", "Ni", "Ni", "Ga", "Ga", "Ga", "Ga", "Ga", "Ga", "Ga", "Ga", "Sc", "Sc", "Sc", "Sc", "Sc", "Sc", "Sc", "Sc", "Ga", "Ga", "Ga", "Ga", "Ga", "Ga", "Ga", "Ga", "Ni", "Ni", "Ni", "Ni"], "cartesian_positions_angstrom": [[6.642, 2.818, -16.741], [2.4, 2.829, -16.712], [2.259, 9.167, -16.636], [6.54, 9.197, -16.645], [4.523, 4.104, -16.342], [4.499, 1.542, -16.307], [0.156, 7.922, -16.184], [4.394, 10.411, -16.16], [0.22, 1.54, -16.088], [0.194, 10.494, -16.098], [0.251, 4.122, -16.203], [4.429, 7.88, -16.129], [6.574, 6.003, -15.49], [2.362, 5.98, -15.458], [6.431, 12.283, -15.403], [2.47, 12.408, -15.331], [6.555, 2.891, -14.129], [2.024, 9.133, -14.031], [2.815, 2.889, -14.119], [6.468, 9.107, -14.036], [4.665, 4.753, -14.008], [4.704, 1.112, -13.91], [8.514, 7.254, -13.797], [0.507, 1.708, -13.679], [4.208, 10.575, -13.685], [8.435, 10.775, -13.528], [0.492, 4.61, -13.4], [4.114, 7.24, -13.245], [6.637, 6.119, -12.281], [8.543, -0.007, -11.906], [4.247, 12.376, -11.865], [0.074, 8.823, -11.52], [4.142, 4.813, -11.347], [6.102, 8.473, -10.689], [1.733, 4.257, -10.659], [2.512, 8.565, -10.672], [6.604, 4.184, -10.494], [6.397, 12.693, -10.414], [2.149, 12.731, -10.367], [6.383, 10.513, -8.93], [6.362, 2.108, -8.902], [6.384, 6.386, -8.932], [2.128, 10.525, -8.936], [2.126, 2.236, -8.975], [2.089, 6.435, -9.055], [8.495, 10.62, -7.501], [8.495, 2.124, -7.501], [8.495, 6.372, -7.501], [4.247, 10.62, -7.501], [4.247, 2.124, -7.501], [4.247, 6.372, -7.501], [0.0, 0.0, -6.048], [0.0, 4.248, -6.048], [0.0, 8.496, -6.048], [4.247, 0.0, -6.048], [4.247, 4.248, -6.048], [4.247, 8.496, -6.048], [6.371, 12.744, -4.501], [6.371, 4.248, -4.501], [6.371, 8.496, -4.501], [2.124, 12.744, -4.501], [2.124, 4.248, -4.501], [2.124, 8.496, -4.501], [6.371, 10.62, -2.952], [6.371, 2.124, -2.952], [6.371, 6.372, -2.952], [2.124, 10.62, -2.952], [2.124, 2.124, -2.952], [2.124, 6.372, -2.952], [8.495, 10.62, -1.5], [8.495, 2.124, -1.5], [8.495, 6.372, -1.5], [4.247, 10.62, -1.5], [4.247, 2.124, -1.5], [4.247, 6.372, -1.5], [0.0, 0.0, -0.047], [0.0, 4.248, -0.047], [0.0, 8.496, -0.047], [4.247, 0.0, -0.047], [4.247, 4.248, -0.047], [4.247, 8.496, -0.047], [6.371, 12.744, 1.5], [6.371, 4.248, 1.5], [6.371, 8.496, 1.5], [2.124, 12.744, 1.5], [2.124, 4.248, 1.5], [2.124, 8.496, 1.5], [6.371, 10.62, 3.048], [6.371, 2.124, 3.048], [6.371, 6.372, 3.048], [2.124, 10.62, 3.048], [2.124, 2.124, 3.048], [2.124, 6.372, 3.048], [8.495, 10.62, 4.501], [8.495, 2.124, 4.501], [8.495, 6.372, 4.501], [4.247, 10.62, 4.501], [4.247, 2.124, 4.501], [4.247, 6.372, 4.501], [0.0, 0.0, 5.954], [0.0, 4.248, 5.954], [0.0, 8.496, 5.954], [4.247, 0.0, 5.954], [4.247, 4.248, 5.954], [4.247, 8.496, 5.954], [6.371, 12.744, 7.501], [6.371, 4.248, 7.501], [6.371, 8.496, 7.501], [2.124, 12.744, 7.501], [2.124, 4.248, 7.501], [2.124, 8.496, 7.501], [6.365, 10.628, 9.059], [6.368, 2.123, 9.016], [6.375, 6.365, 9.068], [2.121, 10.598, 9.084], [2.122, 2.123, 9.016], [2.126, 6.393, 9.087], [-0.003, 2.121, 10.408], [4.245, 2.113, 10.41], [8.478, 10.531, 10.547], [4.255, 10.518, 10.554], [4.257, 6.451, 10.558], [8.492, 6.457, 10.569], [4.252, 4.26, 11.849], [4.251, 12.704, 11.846], [8.483, 12.715, 11.845], [8.484, 4.264, 11.854], [7.867, 8.495, 12.141], [4.856, 8.482, 12.163], [2.117, 3.878, 13.462], [6.372, 3.873, 13.472], [2.122, 0.318, 13.47], [6.366, 0.324, 13.481], [4.232, 2.095, 14.228], [8.504, 2.105, 14.232], [0.009, 10.3, 14.438], [4.229, 10.29, 14.435], [4.231, 6.6, 14.446], [8.489, 6.643, 14.556], [2.07, 8.429, 14.806], [6.415, 8.428, 14.832], [6.354, 11.709, 15.758], [2.13, 11.715, 15.763], [6.415, 5.206, 15.759], [2.062, 5.21, 15.754], [4.242, 3.392, 16.774], [8.492, 0.78, 16.761], [4.242, 0.785, 16.766], [8.49, 3.378, 16.772], [4.241, 9.731, 16.835], [4.24, 7.165, 16.839], [8.494, 9.746, 16.845], [8.493, 7.174, 16.855], [6.363, 2.084, 17.167], [2.124, 2.083, 17.174], [2.117, 8.458, 17.383], [6.368, 8.456, 17.415], [8.492, 5.256, 18.262], [8.491, 11.654, 18.252], [4.241, 5.261, 18.255], [4.244, 11.645, 18.246], [6.368, 6.496, 18.775], [6.365, 0.208, 18.693], [2.118, 6.505, 18.781], [2.122, 0.205, 18.701], [6.367, 3.957, 18.699], [6.366, 10.412, 18.778], [2.119, 3.961, 18.7], [2.12, 10.406, 18.787], [8.49, 2.083, 19.398], [8.493, 8.454, 19.398], [4.243, 2.084, 19.404], [4.238, 8.454, 19.395], [4.236, 5.253, 20.845], [4.239, 11.66, 20.842], [8.492, 5.248, 20.852], [8.49, 11.658, 20.843], [6.367, 0.817, 21.328], [6.366, 7.167, 21.39], [2.117, 0.811, 21.336], [2.116, 7.171, 21.403], [6.363, 3.36, 21.33], [6.364, 9.733, 21.392], [2.118, 3.355, 21.333], [2.121, 9.733, 21.406], [4.24, 2.085, 21.985], [4.243, 8.447, 21.979], [8.49, 2.088, 21.979], [8.487, 8.451, 21.975], [6.365, 5.26, 22.864], [6.361, 11.655, 22.846], [2.12, 5.251, 22.868], [2.116, 11.65, 22.872], [4.232, 6.548, 23.523], [4.235, 0.187, 23.509], [8.497, 6.55, 23.516], [8.493, 0.188, 23.505], [4.243, 3.984, 23.51], [4.237, 10.35, 23.514], [8.489, 3.985, 23.516], [8.493, 10.35, 23.51], [6.37, 2.094, 24.016], [6.36, 8.437, 24.087], [2.114, 2.096, 24.023], [2.121, 8.445, 24.123], [2.108, 5.263, 25.478], [2.136, 11.634, 25.496], [6.353, 5.253, 25.476], [6.369, 11.648, 25.412], [4.235, 0.819, 26.067], [4.224, 7.155, 26.128], [8.503, 0.82, 26.051], [8.492, 7.157, 26.102], [4.236, 3.381, 26.077], [4.241, 9.72, 26.126], [8.486, 3.388, 26.075], [8.488, 9.718, 26.1], [2.127, 2.112, 26.676], [2.111, 8.471, 26.814], [6.359, 2.143, 26.651], [6.36, 8.395, 26.745]]}}, {"contact_face": "(010)", "contact_strains_percent": [-0.2, -6.3], "area_angstrom2": 72.2, "formula": "As20Ga24In36Ni12P23Sc18", "electron_barrier_eV": 0.17, "hole_barrier_eV": 0.58, "interface_energy_J_per_m2": -0.04, "k_mesh": [4, 2, 1], "largest_force_eV_per_angstrom": 0.05, "relaxation_settled": true, "thickest_mixed_layer_angstrom": 0.0, "contact_atoms": 54, "contact_atoms_over_3.6_angstrom_from_the_semiconductors": 31, "structure_from_the_learned_potential": {"lattice_angstrom": [[4.247, 4.248, 0.0], [-8.495, 8.496, 0.0], [0.404, 0.322, 40.653]], "species": ["Ni", "Ni", "Ni", "Ga", "Ga", "Ga", "Ga", "Ga", "Ga", "Sc", "Sc", "Sc", "Sc", "Sc", "Sc", "P", "P", "P", "P", "As", "P", "In", "In", "In", "In", "As", "As", "As", "As", "In", "In", "In", "In", "P", "P", "P", "P", "In", "In", "In", "In", "As", "As", "As", "As", "In", "In", "In", "In", "P", "P", "P", "P", "In", "In", "In", "In", "As", "As", "As", "As", "In", "In", "In", "In", "P", "P", "P", "P", "In", "In", "In", "In", "As", "As", "As", "As", "In", "In", "In", "In", "P", "P", "P", "P", "In", "In", "In", "In", "As", "As", "P", "As", "P", "Sc", "Sc", "Sc", "Sc", "Sc", "Sc", "Ga", "Ga", "Ga", "Ga", "Ga", "Ga", "Ni", "Ni", "Ni", "Ni", "Ni", "Ni", "Ga", "Ga", "Ga", "Ga", "Ga", "Ga", "Sc", "Sc", "Sc", "Sc", "Sc", "Sc", "Ga", "Ga", "Ga", "Ga", "Ga", "Ga", "Ni", "Ni", "Ni"], "cartesian_positions_angstrom": [[-0.474, 2.443, -17.424], [-6.136, 8.104, -17.432], [-3.285, 5.265, -17.398], [0.074, 0.158, -16.954], [-5.587, 5.814, -16.915], [1.812, 1.903, -16.915], [-3.845, 7.556, -16.904], [-1.002, 4.726, -16.883], [-2.75, 2.979, -16.862], [-4.015, 10.232, -16.134], [1.663, 4.563, -16.079], [-1.178, 7.393, -16.048], [-6.147, 8.154, -14.771], [-3.263, 5.24, -14.727], [-0.426, 2.403, -14.724], [2.267, 2.316, -14.528], [3.894, 3.944, -14.496], [-3.487, 7.932, -14.475], [1.086, 6.78, -14.441], [-1.746, 9.684, -14.409], [-0.523, 5.135, -14.375], [-4.186, 9.617, -12.052], [-0.077, 3.7, -11.948], [-4.211, 4.666, -11.947], [-0.062, 0.637, -11.931], [-6.312, 8.454, -10.689], [2.078, 4.232, -10.526], [-2.176, 8.492, -10.563], [-2.11, 4.249, -10.401], [-2.11, 6.43, -8.932], [-2.125, 10.611, -8.982], [2.136, 2.04, -8.989], [2.1, 6.341, -8.92], [0.0, 6.372, -7.501], [-4.247, 6.372, -7.501], [-4.247, 10.62, -7.501], [0.0, 2.124, -7.501], [0.0, 8.496, -6.048], [-4.247, 8.496, -6.048], [0.0, 0.0, -6.048], [0.0, 4.248, -6.048], [-2.124, 8.496, -4.501], [-6.371, 8.496, -4.501], [2.124, 4.248, -4.501], [-2.124, 4.248, -4.501], [-2.124, 6.372, -2.952], [-2.124, 10.62, -2.952], [2.124, 2.124, -2.952], [2.124, 6.372, -2.952], [0.0, 6.372, -1.5], [-4.247, 6.372, -1.5], [-4.247, 10.62, -1.5], [0.0, 2.124, -1.5], [0.0, 8.496, -0.047], [-4.247, 8.496, -0.047], [0.0, 0.0, -0.047], [0.0, 4.248, -0.047], [-2.124, 8.496, 1.5], [-6.371, 8.496, 1.5], [2.124, 4.248, 1.5], [-2.124, 4.248, 1.5], [-2.124, 6.372, 3.048], [-2.124, 10.62, 3.048], [2.124, 2.124, 3.048], [2.124, 6.372, 3.048], [0.0, 6.372, 4.501], [-4.247, 6.372, 4.501], [-4.247, 10.62, 4.501], [0.0, 2.124, 4.501], [0.0, 8.496, 5.954], [-4.247, 8.496, 5.954], [0.0, 0.0, 5.954], [0.0, 4.248, 5.954], [-2.124, 8.496, 7.501], [-6.371, 8.496, 7.501], [2.124, 4.248, 7.501], [-2.124, 4.248, 7.501], [-2.158, 6.356, 9.041], [-2.144, 10.613, 9.058], [2.152, 2.114, 9.072], [2.159, 6.4, 9.022], [0.023, 6.344, 10.42], [-4.261, 6.39, 10.519], [0.003, 2.164, 10.558], [-4.237, 10.582, 10.642], [3.652, 4.278, 11.862], [-0.323, 8.469, 11.879], [0.597, 4.322, 11.884], [-5.269, 8.434, 11.927], [-2.318, 3.319, 14.207], [-3.49, 7.893, 14.252], [-0.552, 4.997, 14.329], [-7.867, 9.071, 14.335], [-5.191, 6.148, 14.502], [2.114, 4.894, 14.667], [-0.777, 7.731, 14.691], [-3.538, 10.608, 14.698], [-2.89, 5.594, 15.971], [-0.051, 2.769, 16.016], [-5.715, 8.426, 16.072], [2.61, 2.601, 16.594], [-2.728, 2.916, 16.772], [-0.231, 5.432, 16.833], [-3.043, 8.256, 16.837], [0.096, 0.099, 16.85], [-5.557, 5.758, 16.869], [-3.622, 10.546, 17.322], [2.056, 4.873, 17.315], [-0.76, 7.706, 17.345], [1.401, 1.387, 18.3], [-1.49, 4.16, 18.305], [-4.297, 7.015, 18.355], [-0.919, 1.881, 18.912], [-3.757, 4.721, 18.944], [-6.602, 7.564, 18.925], [0.807, 3.637, 18.93], [-2.012, 6.455, 18.962], [-4.849, 9.299, 18.953], [3.465, 3.46, 19.559], [0.663, 6.301, 19.603], [-2.176, 9.133, 19.595], [-1.479, 4.173, 20.959], [-4.3, 7.002, 20.988], [1.357, 1.353, 20.944], [-1.311, 1.507, 21.602], [-4.141, 4.337, 21.643], [-6.979, 7.174, 21.59], [1.185, 4.02, 21.62], [-1.629, 6.839, 21.631], [-4.472, 9.678, 21.612], [0.658, 6.301, 22.264], [-2.191, 9.128, 22.232], [3.47, 3.463, 22.213]]}, "structure_relaxed_in_r2scan": {"lattice_angstrom": [[4.247, 4.248, 0.0], [-8.495, 8.496, 0.0], [0.446, 0.321, 40.746]], "species": ["Ni", "Ni", "Ni", "Ga", "Ga", "Ga", "Ga", "Ga", "Ga", "Sc", "Sc", "Sc", "Sc", "Sc", "Sc", "P", "P", "P", "P", "As", "P", "In", "In", "In", "In", "As", "As", "As", "As", "In", "In", "In", "In", "P", "P", "P", "P", "In", "In", "In", "In", "As", "As", "As", "As", "In", "In", "In", "In", "P", "P", "P", "P", "In", "In", "In", "In", "As", "As", "As", "As", "In", "In", "In", "In", "P", "P", "P", "P", "In", "In", "In", "In", "As", "As", "As", "As", "In", "In", "In", "In", "P", "P", "P", "P", "In", "In", "In", "In", "As", "As", "P", "As", "P", "Sc", "Sc", "Sc", "Sc", "Sc", "Sc", "Ga", "Ga", "Ga", "Ga", "Ga", "Ga", "Ni", "Ni", "Ni", "Ni", "Ni", "Ni", "Ga", "Ga", "Ga", "Ga", "Ga", "Ga", "Sc", "Sc", "Sc", "Sc", "Sc", "Sc", "Ga", "Ga", "Ga", "Ga", "Ga", "Ga", "Ni", "Ni", "Ni"], "cartesian_positions_angstrom": [[-0.513, 2.454, -17.48], [-6.18, 8.119, -17.482], [-3.323, 5.271, -17.441], [0.036, 0.176, -16.992], [-5.628, 5.816, -16.975], [1.778, 1.92, -16.98], [-3.883, 7.566, -16.972], [-1.044, 4.728, -16.92], [-2.792, 2.984, -16.915], [-4.056, 10.239, -16.159], [1.621, 4.577, -16.07], [-1.211, 7.397, -16.045], [-6.209, 8.184, -14.799], [-3.31, 5.266, -14.741], [-0.454, 2.393, -14.773], [2.245, 2.333, -14.595], [3.83, 3.928, -14.552], [-3.509, 7.995, -14.553], [1.026, 6.768, -14.478], [-1.847, 9.673, -14.465], [-0.536, 5.166, -14.399], [-4.134, 9.683, -12.016], [-0.099, 3.634, -11.941], [-4.162, 4.744, -11.948], [-0.037, 0.578, -11.934], [-6.27, 8.462, -10.683], [2.062, 4.242, -10.54], [-2.131, 8.49, -10.567], [-2.104, 4.236, -10.374], [-2.103, 6.429, -8.937], [-2.117, 10.599, -8.983], [2.137, 2.051, -8.993], [2.097, 6.335, -8.914], [0.0, 6.372, -7.501], [-4.247, 6.372, -7.501], [-4.247, 10.62, -7.501], [0.0, 2.124, -7.501], [0.0, 8.496, -6.048], [-4.247, 8.496, -6.048], [0.0, 0.0, -6.048], [0.0, 4.248, -6.048], [-2.124, 8.496, -4.501], [-6.371, 8.496, -4.501], [2.124, 4.248, -4.501], [-2.124, 4.248, -4.501], [-2.124, 6.372, -2.952], [-2.124, 10.62, -2.952], [2.124, 2.124, -2.952], [2.124, 6.372, -2.952], [0.0, 6.372, -1.5], [-4.247, 6.372, -1.5], [-4.247, 10.62, -1.5], [0.0, 2.124, -1.5], [0.0, 8.496, -0.047], [-4.247, 8.496, -0.047], [0.0, 0.0, -0.047], [0.0, 4.248, -0.047], [-2.124, 8.496, 1.5], [-6.371, 8.496, 1.5], [2.124, 4.248, 1.5], [-2.124, 4.248, 1.5], [-2.124, 6.372, 3.048], [-2.124, 10.62, 3.048], [2.124, 2.124, 3.048], [2.124, 6.372, 3.048], [0.0, 6.372, 4.501], [-4.247, 6.372, 4.501], [-4.247, 10.62, 4.501], [0.0, 2.124, 4.501], [0.0, 8.496, 5.954], [-4.247, 8.496, 5.954], [0.0, 0.0, 5.954], [0.0, 4.248, 5.954], [-2.124, 8.496, 7.501], [-6.371, 8.496, 7.501], [2.124, 4.248, 7.501], [-2.124, 4.248, 7.501], [-2.146, 6.356, 9.048], [-2.143, 10.609, 9.065], [2.146, 2.112, 9.073], [2.154, 6.403, 9.023], [0.029, 6.352, 10.423], [-4.263, 6.376, 10.506], [-0.003, 2.184, 10.553], [-4.251, 10.577, 10.63], [3.717, 4.28, 11.862], [-0.366, 8.473, 11.889], [0.661, 4.328, 11.862], [-5.271, 8.411, 11.916], [-2.292, 3.357, 14.181], [-3.542, 7.88, 14.275], [-0.579, 4.974, 14.342], [-7.852, 9.071, 14.33], [-5.203, 6.182, 14.551], [2.138, 4.882, 14.669], [-0.811, 7.761, 14.684], [-3.545, 10.598, 14.707], [-2.912, 5.589, 15.944], [-0.062, 2.779, 15.992], [-5.71, 8.415, 16.066], [2.604, 2.607, 16.578], [-2.726, 2.923, 16.785], [-0.241, 5.448, 16.834], [-3.038, 8.254, 16.859], [0.09, 0.11, 16.842], [-5.554, 5.767, 16.912], [-3.624, 10.559, 17.336], [2.049, 4.883, 17.326], [-0.755, 7.714, 17.375], [1.401, 1.398, 18.295], [-1.498, 4.178, 18.307], [-4.29, 7.026, 18.385], [-0.922, 1.891, 18.927], [-3.759, 4.727, 18.971], [-6.605, 7.575, 18.944], [0.796, 3.641, 18.927], [-2.008, 6.462, 18.991], [-4.858, 9.31, 18.957], [3.448, 3.476, 19.576], [0.666, 6.298, 19.652], [-2.186, 9.136, 19.626], [-1.475, 4.182, 20.963], [-4.293, 7.004, 21.01], [1.348, 1.366, 20.945], [-1.313, 1.518, 21.656], [-4.141, 4.339, 21.693], [-6.978, 7.186, 21.642], [1.187, 4.028, 21.662], [-1.627, 6.842, 21.677], [-4.474, 9.687, 21.65], [0.657, 6.304, 22.319], [-2.193, 9.142, 22.26], [3.479, 3.479, 22.254]]}}], "notes_on_the_results": {"notes": ["in cells 1 and 2 the two interfaces together are rich in the semiconductor's anions, as the search could choose among a face's endings and add atoms; a real contact with fewer to draw on could have another barrier", "at electron barriers under 0.10 eV the Fermi level is inside r²SCAN's own conduction band, whose electrons may hold the barrier up", "in 1 of its 2 cells the two crystals have mixed, so the interface isn't abrupt: the barrier there is that of the mixed layer found, and not of the contact's own crystal and face, and the interface energy includes the heat of that reaction, as far as this thin cell and short search let it go", "the search could add or remove atoms at the chemical potentials given, as if from a reservoir, and the interface energy includes what that gained; had the two crystals been their only source, with pure elements left over or the alloy's proportions shifted, the same cells would give 1.51 J/m², or less if those elements reacted in turn", "along (001) this ordered alloy is a stack of pure planes, and the search tried only three of each face's four endings, so which parent compound's layer meets the contact, and a surplus of up to a plane, may come from that limit or from only a slight preference"]}, "run_times": ["structure search with the learned potential PET-MAD, 2 runs (133 to 221 atoms): 478 to 663 s each on 16 vCPUs (Intel Xeon).", "r²SCAN relaxation in our DFT code (221 atoms): 339 s on 60 vCPUs (AMD EPYC).", "r²SCAN single point in our DFT code (221 atoms): 697 s on 60 vCPUs (AMD EPYC).", "r²SCAN relaxation in our DFT code (133 atoms): 413 s on 16 vCPUs (Intel Xeon).", "r²SCAN single point in our DFT code (133 atoms): 219 s on 16 vCPUs (AMD EPYC)."]}